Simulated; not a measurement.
{"formula": "Cu2Ag2AuZn2", "space_group": "C2/m", "property": "relaxed structure and formation energy", "method": {"name": "r²SCAN", "program": "dft", "known_error": "On alloys and other crystals with few anions or none in our tests, it missed measured formation enthalpies by 0.05 eV per atom and volumes by 1.5% on average. Its competing phases and elements may have used any of our builds. Put on one zero, their energies agreed within 0.13 meV per atom in nine of ten, but about one magnetic run in fifty ended in another state."}, "notes": ["A learned potential took the relaxation's first steps, and DFT finished it. No distortion of lower symmetry was looked for, except any that an order of spins or orbitals brings, so the crystal may be unstable against one.", "The values with spin–orbit coupling rest on a further run, with no atom moved. All the others leave it out.", "The hull is built from a list of measured and predicted phases of these elements, in the same method. Most of those were relaxed by a learned potential and then loosely by DFT, which in a few left the potential's cell as it was.", "In our tests the cohesive energies of 22 transition metals missed by 0.4 eV per atom on average, and a compound carries its elements' errors in proportion.", "The states at the Fermi level are averaged over about 0.1 eV.", "The formation energy is relative to fcc Cu, fcc Ag, fcc Au and hcp Zn.", "Our list of phases has no other structure of this formula, so none was compared."], "structure": {"cell": {"a": 8.464, "b": 3.94, "c": 6.28, "beta": 101.29}, "sites": [["Cu", "4i", 0.1425, 0, 0.437], ["Ag", "4i", 0.4168, 0, 0.2864], ["Au", "2a", 0, 0, 0], ["Zn", "4i", 0.2932, 0, 0.8303]], "relaxed_in": "r²SCAN", "before_relaxation": {"source": "a calculated one from the Alexandria database", "space_group": "C2/m", "cell": {"a": 8.539, "b": 4.002, "c": 6.387, "beta": 100.66}, "sites": [["Cu", "4i", 0.1434, 0, 0.4381], ["Ag", "4i", 0.4189, 0, 0.2868], ["Au", "2a", 0, 0, 0], ["Zn", "4i", 0.2914, 0, 0.8312]]}}, "values": {"formation_energy_eV_per_atom": -0.048, "energy_above_hull_meV_per_atom": 62, "cohesive_energy_eV_per_atom": 2.89, "band_gap_eV": 0.0, "states_at_fermi_level_per_eV_per_atom": 0.24, "unenhanced_sommerfeld_coefficient_mJ_per_K2_per_mol_of_atoms": 0.56, "density_g_per_cm3": 10.84, "volume_Å3_per_atom": 14.67, "magnetic_order": "none", "formation_energy_with_spin_orbit_eV_per_atom": -0.053, "band_gap_with_spin_orbit_eV": 0.0, "states_at_fermi_level_with_spin_orbit_per_eV_per_atom": 0.24, "dimensions_of_bonding": 3, "is_polar": false, "nearest_neighbours_Å": {"Cu–Zn": 2.55, "Ag–Zn": 2.66, "Au–Zn": 2.71}, "neighbours": {"Cu": "3 Zn (1 at 2.55 and 2 at 2.71 Å), 5 Ag (1 at 2.67, 2 at 2.74 and 2 at 2.78 Å), 3 Cu (1 at 2.68 and 2 at 2.69 Å) and 1 Au at 2.77 Å [cuboctahedron]", "Ag": "4 Zn (2 at 2.66, 1 at 2.70 and 1 at 2.85 Å), 5 Cu (1 at 2.67, 2 at 2.74 and 2 at 2.78 Å), 1 Ag at 2.78 Å and 2 Au at 2.85 Å [cuboctahedron]", "Au": "6 Zn (4 at 2.71 and 2 at 2.89 Å), 2 Cu at 2.77 Å and 4 Ag at 2.85 Å [cuboctahedron]", "Zn": "3 Cu (1 at 2.55 and 2 at 2.71 Å), 4 Ag (2 at 2.66, 1 at 2.70 and 1 at 2.85 Å), 3 Au (2 at 2.71 and 1 at 2.89 Å) and 2 Zn at 3.09 Å [cuboctahedron]"}, "shortest_distances_of_other_pairs_Å": {"Au–Au": 3.94}, "lowest_mixture_of_other_formulas": [{"formula": "AgAuZn", "space_group": "P6_3/mmc", "share_of_atoms": 0.429, "formation_energy_eV_per_atom": -0.169, "structure_is_by_analogy": true}, {"formula": "Cu3Zn", "space_group": "Pm-3m", "share_of_atoms": 0.331, "formation_energy_eV_per_atom": -0.076, "structure_is_by_analogy": true}, {"formula": "Ag", "share_of_atoms": 0.143}, {"formula": "Cu5Zn8", "space_group": "I-43m", "share_of_atoms": 0.098, "formation_energy_eV_per_atom": -0.126, "structure_is_from": "the Materials Project"}], "energy_above_that_mixture_meV_per_atom": 62}, "notes_on_the_results": {"notes": ["No lower state came from starting with parallel spins."]}, "run_times": {"relaxation_and_ground_state": ["The learned potential PET-MAD, first guess at the structure, which DFT may not use (7 atoms): 13 s on 4 vCPUs (AMD EPYC).", "r²SCAN single point, 4 runs (7 atoms): from 13 s (100 k-points, spin-polarised) to 24 s (360 k-points, spin-polarised, light settings) on 4 vCPUs (AMD EPYC), summing to 69 s.", "r²SCAN single point (7 atoms, 972 k-points): 11 s on 16 vCPUs (AMD EPYC).", "r²SCAN relaxation, 2 runs (7 atoms): 14 s (400 k-points, 7 steps) and 20 s (972 k-points, 5 steps) on 16 vCPUs (AMD EPYC).", "r²SCAN single point with band energies (7 atoms, 480 k-points, bands at 593 k-points): 12 s on 16 vCPUs (AMD EPYC).", "r²SCAN single point with density of states (7 atoms, 240 k-points, 1,920-point k-mesh for the density of states): 11 s on 16 vCPUs (AMD EPYC).", "r²SCAN+SOC single point with density of states (7 atoms, 240 k-points, 1,920-point k-mesh for the density of states): 40 s on 16 vCPUs (AMD EPYC).", "Together these used 34 vCPU-minutes."]}}